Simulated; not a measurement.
{"formula": "CaPd12Bi3", "space_group": "P4/mmm", "property": "plasma frequency and Fermi velocity", "method": {"name": "r²SCAN", "program": "The DFT code and BoltzTraP2 26.3.1", "known_error": "In our tests on 28 metals, its plasma frequencies missed the measured ones by 13% in the median and were mostly too high, most of all in the magnets Fe and FeSn, at 1.7 and 2.6 times the measured."}, "notes": ["BoltzTraP2 interpolated the bands from 1248 irreducible k-points. The sums over the Fermi surface are at 300 K, without spin–orbit coupling. The plasma frequency is Drude's, unscreened. All electrons are taken to have one mean free path λ, which isn't calculated. Correlations that make electrons heavier are left out."], "structure": {"cell": {"a": 4.099, "c": 16.363}, "sites": [["Ca", "1a", 0, 0, 0], ["Pd", "1c", 0.5, 0.5, 0], ["Pd", "1d", 0.5, 0.5, 0.5], ["Pd", "2h", 0.5, 0.5, 0.2552], ["Pd", "4i", 0, 0.5, 0.1269], ["Pd", "4i", 0, 0.5, 0.3754], ["Bi", "1b", 0, 0, 0.5], ["Bi", "2g", 0, 0, 0.2442]], "relaxed_in": "r²SCAN", "starting_structure": "a calculated one from the Alexandria database"}, "values": {"plasma_frequency_eV": 2.4, "rms_fermi_velocity_1e5_m_per_s": 3.65, "resistivity_times_mean_free_path_1e-16_ohm_m2": 35.0, "lowest_plasma_frequency_eV": 1.66, "highest_plasma_frequency_eV": 2.7, "resistivity_times_mean_free_path_along_best_axis_1e-16_ohm_m2": 28.2, "resistivity_times_mean_free_path_along_worst_axis_1e-16_ohm_m2": 67.2}, "ground_state": {"method": "r²SCAN", "program": "dft", "energy_above_hull_meV_per_atom": 15, "magnetic_order": "none"}, "notes_on_the_results": {"notes": ["The plasma frequency is 2.70 eV in the ab plane and 1.66 along c, with a root mean square of 2.40. On their own k-mesh, these sums have 0.29 states per eV and atom at the Fermi level.", "The resistivity times λ is 28.2 × 10⁻¹⁶ Ω m² in the ab plane and 67.2 along c, with a harmonic mean of 35.0."]}, "run_times": {"this_property": ["r²SCAN single point with band energies, 10 runs (16 atoms, 196 k-points): from 11 s (bands at 90 k-points) to 75 s (bands at 320 k-points) on 16 vCPUs, summing to 6.9 min.", "BoltzTraP2, band interpolation and Boltzmann transport, 5 runs (16 atoms, 10 bands): from 2 s (40 irreducible k-points) to 12 s (1,248 irreducible k-points) on 4 vCPUs (AMD EPYC), summing to 27 s.", "Together these used 1.9 vCPU-hours."]}}